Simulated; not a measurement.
{"formula": "Ag2WO4", "space_group": "Fd-3m", "property": "relaxed structure and ground state", "method": {"name": "PBE", "program": "dft", "in_general": "The crystal is relaxed with density functional theory in a plane-wave PAW code, using PBE, a GGA functional, with spin. DFT starts from a learned potential's guess (PET-MAD or PET-OMat) where that lies near the starting structure, and from the starting structure too where the guess goes far. A few collinear magnetic orders are tried wherever a moment survives, and the relaxation keeps the starting symmetry unless such an order lowers it. All this is at 0 K, for perfectly ordered crystals, without zero-point energy, spin–orbit coupling, a Hubbard U or long-range dispersion forces."}, "values": {"volume_Å3_per_atom": 15.23, "density_g_per_cm3": 7.22, "formation_energy_eV_per_atom": -1.24, "band_gap_eV": 1.64, "least_direct_gap_eV": 1.64, "magnetic_order": "none"}, "structure": {"origin_choice": 2, "cell": {"a": 9.484}, "sites": [["Ag", "16c", 0, 0, 0], ["W", "8b", 0.375, 0.375, 0.375], ["O", "32e", 0.2655, 0.2655, 0.2655]], "relaxed_in": "PBE", "starting_structure": "a calculated one from the Open Quantum Materials Database", "before_relaxation": {"space_group": "Fd-3m", "origin_choice": 2, "cell": {"a": 9.34}, "sites": [["Ag", "16c", 0, 0, 0], ["W", "8b", 0.375, 0.375, 0.375], ["O", "32e", 0.2635, 0.2635, 0.2635]]}}, "notes_on_the_results": {"notes": ["Relaxed Ag₂WO₄: space group Fd-3m, 14 atoms in the primitive cell, 15.23 Å³ per atom, 7.22 g/cm³", "Neighbours: Ag has 6 O at 2.53 Å [AgO₆ octahedron, angles 84 to 96°]. W has 4 O at 1.80 Å [WO₄ tetrahedron]. O has 1 W at 1.80 Å and 3 Ag at 2.53 Å. The shortest Ag–Ag distance is 3.35 Å and Ag–W 3.93 Å.", "Formation energy: −1.240 eV per atom, from fcc Ag (space group Fm-3m), bcc W (space group Im-3m) and O₂ molecules.", "Magnetism: no moments survive from a start with parallel spins.", "Band gap (PBE): 1.64 eV, direct, at Γ."]}, "run_times": {"this_calculation": ["The learned potential PET-MAD, first guess at the structure, which DFT may not use (14 atoms): 17 s on 4 vCPUs (AMD EPYC).", "PBE single point, 2 runs (14 atoms): 7 s (6×6×6 k-mesh) and 8 s (4×4×4 k-mesh, spin-polarised) on 4 vCPUs (AMD EPYC).", "PBE relaxation (14 atoms, 4×4×4 k-mesh, 5 steps): 11 s on 4 vCPUs (AMD EPYC).", "PBE single point with band energies, 2 runs (14 atoms, 4×4×4 k-mesh): 4 s (bands at 2 k-points) and 7 s (bands at 20 k-points) on 4 vCPUs (AMD EPYC).", "Together these used 3.6 vCPU-minutes."]}}